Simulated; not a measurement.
{"formula": "CuInS2", "space_group": "I-42d", "property": "relaxed structure and ground state", "method": {"name": "r²SCANh", "program": "dft", "in_general": "The crystal is relaxed with density functional theory in a plane-wave PAW code, using r²SCANh, a hybrid of r²SCAN with a tenth of exact exchange, with spin. DFT starts from a learned potential's guess (PET-MAD or PET-OMat) where that lies near the starting structure, and from the starting structure too where the guess goes far. A few collinear magnetic orders are tried wherever a moment survives, and the relaxation keeps the starting symmetry unless such an order lowers it. All this is at 0 K, for perfectly ordered crystals, without zero-point energy, spin–orbit coupling, a Hubbard U or long-range dispersion forces. Here r²SCAN relaxes each crystal first and searches its magnetic orders. r²SCANh then relaxes it again on a coarser k-mesh, and its energy is corrected to the usual mesh by the change that r²SCAN shows between the two. That leaves an error of about 2 meV per atom in an insulator, and up to 20 in a metal. Where both functionals give a crystal no moments and a gap of over 0.15 eV, and r²SCAN shows that the coarser mesh displaces its structure, that is corrected in the same way."}, "values": {"volume_Å3_per_atom": 21.19, "density_g_per_cm3": 4.75, "formation_energy_eV_per_atom": -0.686, "band_gap_eV": 1.09, "least_direct_gap_eV": 1.09, "magnetic_order": "none"}, "structure": {"cell": {"a": 5.517, "c": 11.137}, "sites": [["Cu", "4a", 0, 0, 0], ["In", "4b", 0, 0, 0.5], ["S", "8d", 0.2251, 0.25, 0.125]], "relaxed_in": "r²SCANh", "starting_structure": "a measured one from the Crystallography Open Database", "before_relaxation": {"space_group": "I-42d", "cell": {"a": 5.523, "c": 11.12}, "sites": [["Cu", "4a", 0, 0, 0], ["In", "4b", 0, 0, 0.5], ["S", "8d", 0.214, 0.25, 0.125]]}}, "measured": ["Measured at an unlisted temperature: a = 5.523 Å and c = 11.120 Å (Brandt et al., Solid State Communications, 1973; COD 9009929). The relaxed volume is 0.1% smaller. In the measured cell, the relaxed fractional coordinates put every atom within 0.07 Å of its measured place."], "notes_on_the_results": {"notes": ["Relaxed CuInS₂: space group I-42d, 8 atoms in the primitive cell, 21.19 Å³ per atom, 4.75 g/cm³", "Neighbours: Cu has 4 S at 2.32 Å [CuS₄ tetrahedron]. In has 4 S at 2.48 Å [InS₄ tetrahedron]. S has 2 Cu at 2.32 Å and 2 In at 2.48 Å. The shortest Cu–In distance is 3.90 Å, Cu–Cu 3.92 Å and In–In 3.92 Å.", "Formation energy: −0.686 eV per atom, from fcc Cu (space group Fm-3m), tetragonal In (space group I4/mmm) and orthorhombic S₈ (space group Fddd).", "Magnetism: no moments. No lower state with moments came from a search in r²SCAN, or from a start with high spins in r²SCANh.", "r²SCAN had relaxed the crystal to 21.21 Å³ per atom.", "Band gap (r²SCANh): 1.09 eV, direct, at Γ. On this structure r²SCAN's gap is 0.41 eV, and direct."]}, "run_times": {"this_calculation": ["r²SCAN single point, 7 runs (8 atoms): from 7 s (75 k-points, spin-polarised, light settings) to 14 s (75 k-points, spin-polarised) on 4 vCPUs, summing to 69 s.", "r²SCAN relaxation (8 atoms, 147 k-points, 4 steps): 66 s on 4 vCPUs (Intel Xeon).", "r²SCANh single point, 5 runs (8 atoms): from 21 s (75 k-points) to 45 s (75 k-points, spin-polarised) on 16 vCPUs, summing to 2.8 min.", "PBEsol+U single point (8 atoms, 16 k-points, spin-polarised): 4 s on 4 vCPUs (Intel Xeon 6975P-C).", "r²SCANh relaxation (8 atoms, 75 k-points, 4 steps): 89 s on 16 vCPUs (AMD EPYC).", "r²SCAN single point with band energies, 2 runs (8 atoms, 147 k-points): 10 s (bands at 3 k-points) and 25 s (bands at 90 k-points) on 4 vCPUs.", "Together these used 80 vCPU-minutes."]}}